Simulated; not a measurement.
{"formula": "Pd2CuSn", "space_group": "P4/mmm", "property": "plasma frequency and Fermi velocity", "method": {"name": "r²SCAN", "program": "The DFT code and BoltzTraP2 26.3.1", "known_error": "In our tests on 28 metals, its plasma frequencies missed the measured ones by 13% in the median and were mostly too high, most of all in the magnets Fe and FeSn, at 1.7 and 2.6 times the measured."}, "notes": ["BoltzTraP2 interpolated the bands from 295 irreducible k-points. The sums over the Fermi surface are at 300 K, without spin–orbit coupling. The plasma frequency is Drude's, unscreened. All electrons are taken to have one mean free path λ, which isn't calculated. Correlations that make electrons heavier are left out."], "values": {"plasma_frequency_eV": 6.41, "rms_fermi_velocity_1e5_m_per_s": 8.21, "resistivity_times_mean_free_path_1e-16_ohm_m2": 10.3, "lowest_plasma_frequency_eV": 5.64, "highest_plasma_frequency_eV": 7.72, "resistivity_times_mean_free_path_along_best_axis_1e-16_ohm_m2": 7.31, "resistivity_times_mean_free_path_along_worst_axis_1e-16_ohm_m2": 13.0}, "structure": {"cell": {"a": 4.012, "c": 3.816}, "sites": [["Pd", "2e", 0, 0.5, 0.5], ["Cu", "1a", 0, 0, 0], ["Sn", "1c", 0.5, 0.5, 0]], "relaxed_in": "r²SCAN", "starting_structure": "a calculated one from the Alexandria database"}, "ground_state": {"method": "r²SCAN", "program": "dft", "energy_above_hull_meV_per_atom": 44, "magnetic_order": "none"}, "notes_on_the_results": {"notes": ["The plasma frequency is 5.64 eV in the ab plane and 7.72 along c, with a root mean square of 6.41. On their own k-mesh, these sums have 0.36 states per eV and atom at the Fermi level.", "The resistivity times λ is 13.0 × 10⁻¹⁶ Ω m² in the ab plane and 7.31 along c, with a harmonic mean of 10.3.", "The remaining notes are on the crystal's structure and ground state.", "Another structure of this formula, one from Alexandria in space group Pmmn, lies 34 meV per atom below the crystal."]}, "run_times": {"this_property": ["r²SCAN single point with band energies, 3 runs (4 atoms, 686 k-points): from 7 s (bands at 125 k-points) to 25 s (bands at 320 k-points) on 4 vCPUs, summing to 43 s.", "BoltzTraP2, band interpolation and Boltzmann transport, 2 runs (4 atoms): 7 s (2 bands, 125 irreducible k-points) and 8 s (3 bands, 295 irreducible k-points) on 4 vCPUs (Intel Xeon).", "Together these used 3.9 vCPU-minutes."]}}